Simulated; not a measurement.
{"property": "XPS core-level shifts at a defect", "host": "α-quartz SiO₂", "formula": "SiO2", "space_group": "P3_221", "defect": "Mg on a site of Si", "symbol": "Mg_Si(-2)", "charge": -2, "series": ["Core-level shifts of the host's atoms around a guest on a site of Si in α-quartz SiO₂"], "method": "Every value is calculated by DFT, and not measured, in the plane-wave PAW program VASP 6.6.1. The cell has 144 sites, on a lattice from r²SCAN in our DFT code, with one mean-value k-point, a cutoff of 410 eV and the PAW files Mg_GW, O and Si_GW. The start is the lowest state of this charge in an earlier search of many sites, shapes and spins, in r²SCAN and HSE06. Its relaxation is in the meta-GGA r²SCAN, as a closed shell. That state's bonds, charges and core levels are used to choose at most three atoms, within 5.5 Å of the defect. On that structure, r²SCAN, the screened hybrid HSE06 and the GGA PBEsol give each one's binding energy as the difference of two total energies (ΔSCF), without and with a whole core hole. Its electron leaves the cell, the valence electrons relax, and the atoms and the other core electrons are held. The hole has no spin, and there is no spin–orbit coupling. Such an energy holds a constant of the PAW file, so only its shift is given, from a reference in the same supercell. Our own code aligns each cell with the perfect one by its far atoms' core levels, and takes out the potential of a charged defect's images, as Kumagai and Oba's point charges (Phys. Rev. B 89, 195205) in the crystal's calculated static permittivity. Bader charges are from critic2, with the smooth valence density summed in the whole density's basins, so they can differ from all-electron ones. The warm-ups start from neutral atoms' density, which in a charged cell draws a harmless warning from VASP's mixer (BRMIX).", "definitions": "A positive shift is to a higher binding energy. It's that between two peaks of one sample, with one Fermi level, in the limit of few defects. A defect that moves the Fermi level also moves all the peaks together, which isn't counted. A charged defect's own potential is counted, with no screening by free carriers or by a nearby defect of the other sign. The initial-state part is from the Kohn–Sham core level in the ground state, and the screening part is the rest, which is negative where the electrons screen the hole better than at the reference. The final state is the one that an SCF with a closed shell reached, and there are no satellites, widths or intensities. Few atoms lie beside a dilute defect, so a shift doesn't show that its peak could be seen. A small v is a vacancy.", "lab_check": "This method missed its lab check, whose mark was a mean miss of 25%. On 36 shifts of a host's atom with one or two known bonds changed, r²SCAN's mean miss was 0.63 eV, or 56% of the measured shifts' mean size (59% in HSE06 and 52% in PBEsol). Of the 34 that were measured at 0.3 eV or more, it gave 33 the right sign and 1 almost no shift, but it gave the smaller shift of Si–H in silicon the wrong sign. All are lines of O, C, Si, Ge or As, so no metal's line was checked, and none was measured at a lone defect in a bulk crystal. They are of the same bond at a surface, at an interface or in a film, where its strain, screening and charge differ. Our shift was too large in 13 of the 14 where our defect was charged (mostly O–H), and too small in 15 of the 22 where it was neutral. On 6 shifts between two forms of a guest, mostly in heavily doped or implanted samples, r²SCAN's mean miss was 2.55 eV (89%), with every sign right. Most of that miss is from two shifts in SiO₂ between forms of opposite charge, which it made about 2.5 times too large.", "known_error": "In our tests in r²SCAN, a cell about twice as large moved 35 shifts at 16 charged defects by a mean 0.02 eV (1.5% of their mean size) and at most 0.08, and 12 shifts at 6 neutral ones by a mean 0.04 eV (6%) and at most 0.15, at a deep defect in silicon. A cutoff of 600 eV with harder PAW files for the light elements moved 20 shifts by a mean 0.01 eV (0.7%). Like atoms' core levels in the perfect cells differ by up to 0.04 eV, and mostly by under 0.01, so a shift of under 0.1 eV means little. Searching 61 defects again, with three times the random moves, found a lower state at 7 of their 183 stable charges (4%).", "notes": ["Mg's own line isn't given, as this defect is the reference for Mg's other forms in this crystal.", "In our tests on a few gas molecules, the frozen core of this PAW file for Si made Si 2p shifts about 10% larger than all-electron ΔSCF's in PySCF with bonds to F or Cl, and about 20% with bonds to O."], "lines": [{"line": "O 1s", "atom": "O5", "which": "the O whose bonds the defect changes most, or one of several such, which is on or near a site of its own, 1.9 Å from the nearest part of the defect", "neighbours_in_r²SCAN": "1 Si at 1.55 Å and 1 Mg at 1.90 Å", "Bader_charge_in_r²SCAN_e": -1.58, "against": "the line of O in the perfect crystal", "shift_eV": {"r²SCAN": -4.33, "HSE06": -4.36, "PBEsol": -4.21}, "agreement_between_methods": "The three methods agree on the sign. They span 0.15 eV, or 3% of their mean size.", "parts_in_r²SCAN_eV": {"initial_state": -4.06, "screening": -0.27}, "alignment_and_images_included_in_r²SCAN_eV": -1.48, "reference_sites_in_r²SCAN": [{"neighbours": "2 Si at 1.61 to 1.62 Å", "Bader_charge_e": -1.62}]}, {"line": "Si 2p", "atom": "Si8", "which": "of the Si at and around the defect, the one with the largest initial-state shift, which is on or near a site of its own, 3.1 Å from the nearest part of the defect", "neighbours_in_r²SCAN": "4 O at 1.55 to 1.65 Å", "Bader_charge_in_r²SCAN_e": 3.21, "against": "the line of Si in the perfect crystal", "shift_eV": {"r²SCAN": -2.62, "HSE06": -2.64, "PBEsol": -2.57}, "agreement_between_methods": "The three methods agree on the sign. They span 0.07 eV, or 3% of their mean size.", "parts_in_r²SCAN_eV": {"initial_state": -2.6, "screening": -0.02}, "alignment_and_images_included_in_r²SCAN_eV": -1.43, "reference_sites_in_r²SCAN": [{"neighbours": "4 O at 1.61 to 1.62 Å", "Bader_charge_e": 3.23}]}], "structure_in_r²SCAN": {"shape": "One Mg lies on a 4-fold site of Si, with 4 O at 1.89 to 1.90 Å.", "largest_force_eV_per_Å": 0.02, "triplet_above_the_closed_shell_at_this_structure_and_k_point_eV": 5.81, "nearest_and_most_shifted_atoms": {"columns": "atom, x, y and z (Å from the defect's middle), Bader charge (e), and initial-state shift (eV; O 1s and Si 2p) from its own site in the perfect crystal, or for one of the defect's own atoms from its reference", "rows": ["Mg1 0.000 0.000 0.000 +1.66 –", "O2 -1.080 1.439 0.570 -1.58 -4.03", "O3 -1.115 -1.421 -0.555 -1.58 -4.04", "O4 1.117 -0.532 1.441 -1.58 -4.06", "O5 1.123 0.512 -1.446 -1.58 -4.06", "Si6 -0.925 -2.367 -1.774 +3.20 -2.58", "Si7 -0.907 2.384 1.793 +3.20 -2.58", "Si8 1.625 1.920 -1.866 +3.21 -2.60", "Si9 1.632 -1.938 1.848 +3.20 -2.59", "O10 0.592 -2.522 -2.374 -1.62 -1.77", "O11 -1.804 1.814 -2.421 -1.61 -1.47", "O12 1.681 3.052 -0.671 -1.62 -1.79", "O13 1.665 -3.076 0.656 -1.62 -1.78", "O14 0.602 2.567 2.406 -1.62 -1.74", "O15 -1.799 -1.882 2.467 -1.62 -1.45", "O16 -3.770 0.606 -1.158 -1.61 -1.35"]}, "primitive_cell_Å": ["4.9192 0.0000 0.0000", "-2.4596 4.2602 0.0000", "0.0000 0.0000 5.4160"], "supercell_matrix": [[-2, 1, 0], [-2, -3, 0], [2, 1, 2]], "nearest_image_Å": 13}, "run_times": ["r²SCAN relaxation in VASP, with core levels and a triplet's single point (144 atoms): 1,152 s on 16 vCPUs (AMD EPYC).", "r²SCAN relaxation of the perfect cell in VASP, with core levels and Bader charges (144 atoms): 271 s on 16 vCPUs (Intel Xeon).", "r²SCAN single point in VASP, and its Bader charges in critic2, 2 runs (144 atoms): 145 to 191 s each on 16 vCPUs (AMD EPYC, Intel Xeon).", "r²SCAN single points without a core hole and with each, in VASP, from a semilocal warm-up, 3 runs (144 atoms): 248 to 282 s each on 16 vCPUs (AMD EPYC, Intel Xeon).", "HSE06 single point without a core hole, in VASP, from a semilocal warm-up, 2 runs (144 atoms): 608 to 944 s each on 16 vCPUs (AMD EPYC).", "HSE06 single point with a core hole, in VASP, from a semilocal warm-up, 4 runs (144 atoms): 438 to 1,044 s each on 16 vCPUs (AMD EPYC).", "PBEsol single points without a core hole and with each, in VASP, from a semilocal warm-up, 3 runs (144 atoms): 152 to 327 s each on 16 vCPUs (AMD EPYC).", "PBEsol single point without a core hole, in VASP, from a semilocal warm-up (144 atoms): 74 s on 16 vCPUs (Intel Xeon)."]}